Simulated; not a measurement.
{"material": "amorphous As₂₃Te₄₁Se₃₆", "nominal_atomic_percent": {"As": 23.0, "Se": 36.0, "Te": 41.0}, "how_its_cells_were_made": "A learned potential (a NEP) cooled 6 melts of about 100 atoms (starting temperature 1200 K) at 0.7 K/ps, under 0.3 GPa, and another, PET-MAD, annealed them. VASP, in r²SCAN+rVV10 without spin, then relaxed each glass's atoms and volume at 0 K. The melts were cooled under a load, which was chosen to bring six trial glasses near their measured densities. So fast a quench leaves more disorder than a real glass has, and the composition may really crystallise or unmix.", "cells": 6, "density": {"method": "The volume that VASP's r²SCAN+rVV10 gave after the learned potential's quench.", "known_error": "It was about 4% under the measured density in 32 chalcogenide glasses and films.", "g_per_cm3": 5.04}, "thermal_conductivity": {"method": "Calculated by the harmonic theory of Allen and Feldman, in r²SCAN+rVV10 without spin, by our plane-wave PAW DFT code. That relaxed each cell's atoms again at its volume, to 0.003 eV/Å, and found its force constants by perturbation theory, at 300 eV and Γ. They were interpolated to 4×4×4 wavevectors, with the long-ranged forces of the Born charges. Those forces are left out in cells 2, 3 and 6, where the filled and empty levels at that k-point, which may be a defect's, lie within 0.5 eV, and the levels there are smeared by 0.05 eV. A mode's diffusivity sums its couplings to the others by the heat flux, and we gave that sum's delta function a Gaussian's standard deviation of 0.3 to 0.32 meV, which is four spacings of the lower half of the modes. The modes have Bose–Einstein statistics, and the structure is frozen at every temperature. Anharmonicity, the long free paths of sound waves, any electrons' heat and a film's interfaces are left out.", "known_error": "It usually reads low, and it failed its check on changes. For about 35 chalcogenide glasses and films at room temperature, it gave a median of about 0.75 of the measured value, and 0.6 to 1.15 for eight in ten. Most bulk selenides read about 0.7, as did Ge₂Sb₂Te₅, the best-measured film, while one laboratory's films and two Te-rich glasses mostly read high. It followed the changes among bulk Ge–Ga–Se glasses, but among like tellurides it did worse than assuming none. Other temperatures are unchecked, and many such glasses soften or crystallise below 600 K.", "numerical_tests": "In tests on about ten chalcogenide cells, another k-point moved the value at 300 K by up to 4%, and the recommended 500 eV by about 1% at most. Leaving out the Born charges' forces lowered it by 2 to 6%. VASP's force constants, with our own sum, gave 7% more in one cell. Twice the atoms moved GeSe₂'s by −1 ± 3%.", "cautions": ["Some of these results are doubtful; see the notes after them."], "at_300_k_w_per_m_k": 0.134, "its_standard_error_over_the_cells": 0.003, "by_cell_at_300_k_w_per_m_k": {"1": 0.129, "2": 0.128, "3": 0.131, "4": 0.136, "5": 0.146, "6": 0.134}, "thermal_diffusivity_at_300_k_mm2_per_s": 0.108, "by_temperature_w_per_m_k": {"100 K": 0.125, "150 K": 0.13, "200 K": 0.132, "250 K": 0.133, "300 K": 0.134, "400 K": 0.134, "500 K": 0.134, "600 K": 0.135}, "notes_on_the_results": {"cautions": ["In cells 4 and 5, some interpolated modes away from Γ are imaginary, and are left out."]}}, "minimum_thermal_conductivity": {"method": "Cahill and Pohl's formula, for comparison, with the speeds of sound from Voigt's averages of VASP's r²SCAN+rVV10 elastic constants. For those a learned potential proposed how the ions follow a strain.", "known_error": "It reads high. For about 35 chalcogenides, the value at 300 K was a median 1.3 times the measured one, and 1.1 to 2.1 for eight in ten. Such cells' Young's moduli average about 14% under the measured ones, so the speeds are probably a little low.", "longitudinal_and_transverse_speeds_km_per_s": [2.14, 1.14], "at_300_k_w_per_m_k": 0.24, "at_high_temperature_w_per_m_k": 0.24}, "thermodynamics": {"method": "Our harmonic sums over the same r²SCAN+rVV10 modes of our DFT code, at constant volume.", "known_error": "They weren't checked against measurements. They leave out anharmonicity, expansion, the glass transition and the configurational entropy.", "heat_capacity_j_per_g_k": {"100 K": 0.197, "150 K": 0.224, "200 K": 0.236, "250 K": 0.242, "300 K": 0.246, "400 K": 0.249, "500 K": 0.251, "600 K": 0.252}, "vibrational_entropy_at_300_k_j_per_k_and_mole_of_atoms": 46.4, "zero_point_energy_mev_per_atom": 21.5}, "vibrations": {"method": "Our sums over the same harmonic r²SCAN+rVV10 modes and Allen–Feldman diffusivities of our DFT code, with the cells pooled. A participation ratio is 1 where all atoms share a mode's energy equally.", "known_error": "They weren't checked against measurements. In four cells of various glasses, VASP's wavenumbers agreed within about 5 cm⁻¹ (root mean square). So small a cell describes the lowest band poorly, and overstates a localised mode's participation ratio.", "columns": ["per cent of the modes", "their mean diffusivity in mm²/s", "per cent of the conductivity at 300 K", "their mean participation ratio at Γ", "per cent of the infrared intensity at Γ, by the Born charges of cells 1, 4 and 5"], "by_wavenumber_per_cm": {"0 to 20": [3.8, 0.416, 15.2, 0.39, 0.8], "20 to 40": [11.6, 0.25, 27.8, 0.47, 3.5], "40 to 60": [13.9, 0.177, 23.5, 0.46, 5.7], "60 to 80": [13.3, 0.125, 15.7, 0.42, 7.8], "80 to 100": [10.7, 0.086, 8.6, 0.34, 7.2], "100 to 120": [7.4, 0.049, 3.4, 0.23, 8.2], "120 to 140": [4.5, 0.028, 1.2, 0.12, 7.2], "140 to 160": [4.8, 0.015, 0.7, 0.09, 7.3], "160 to 180": [5.0, 0.017, 0.8, 0.09, 9.4], "180 to 200": [6.0, 0.021, 1.1, 0.11, 10.7], "200 to 220": [5.8, 0.017, 0.9, 0.09, 12.4], "220 to 240": [6.0, 0.012, 0.6, 0.09, 10.0], "240 to 260": [5.0, 0.009, 0.4, 0.08, 7.0], "260 to 280": [2.1, 0.007, 0.1, 0.06, 2.5], "280 to 300": [0.2, 0.001, 0.0, 0.02, 0.4]}}, "dielectric_response": {"method": "Perturbation theory in r²SCAN+rVV10 by our DFT code, on one shifted k-point, with the ions' part from the harmonic modes at Γ. One soft mode can dominate that part in a cell, so these are medians over cells 1, 4 and 5.", "known_error": "These weren't checked against measurements, and defect levels in a quenched cell's gap can inflate them. In 99 chalcogenide cells the electronic constant was a median 6% above that of a method in VASP, and the static one 9%. In cells 1, 4 and 5, the program warned that the k-points may be too few for this response.", "electronic_dielectric_constant": 13.4, "static_dielectric_constant": 26.2, "mean_born_charges_e": {"As": 1.85, "Se": -1.37, "Te": 0.15}}, "run_times": ["r²SCAN+rVV10 relaxation, perturbation theory with a field and Allen–Feldman sums in our DFT code, 3 runs (97 to 103 atoms): 986 to 2,563 s each on 16 vCPUs (AMD EPYC, Intel Xeon).", "r²SCAN+rVV10 relaxation, perturbation theory and Allen–Feldman sums in our DFT code, 3 runs (97 to 103 atoms): 968 to 3,189 s each on 16 vCPUs (AMD EPYC)."]}